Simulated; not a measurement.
{"molecule": "BCl2(NSi2H6)", "what": "The cross section and rate for the ionisation of dichloro(disilylamino)borane by electrons, with its polarisability, in the gas", "formula": "H6BCl2NSi2", "ligands": {"NSi2H6": "disilylamido"}, "about": "Each species is calculated as one molecule in vacuum, in its lowest form found. Molecules are chosen to fill series, and some have never been made.", "series": ["The ions of MCl2(NSi2H6), in the gas", "The ions of BCl2X, in the gas"], "method": {"structure": "The lowest form found of the neutral, a singlet, from starts that the learned potential OrbMol-v2 proposed. It was relaxed in ωB97X-D3(BJ), in PySCF.", "cross_section": "The binary-encounter-Bethe (BEB) model of Kim and Rudd (Phys. Rev. A 50, 3954), a formula with no fitted constant, on the binding and kinetic energies of Hartree–Fock orbitals from PySCF 2.15.1. Those are in def2-TZVP. The level with the largest share (98%) of the orbital that ωB97X-D3(BJ)'s ion lacks is moved to ωB97M-V's vertical ionisation energy, as is any that lies above that, and the others keep Hartree–Fock's energies, which are often too deep. The rates depend strongly on those levels, so they're rougher than the peak. It's the total over all the ions that a collision gives, but leaves out excitation followed by autoionisation. Orbitals of like energies are listed together. Atoms beyond Ne have that basis uncontracted, and SBKJC core potentials, after Huo and Kim (Chem. Phys. Lett. 319, 576). Ionisation from those cores is left out.", "on_G₀W₀'s_levels": "The same sum, on ωB97X-D3(BJ)'s orbitals in that basis, with their binding energies from PySCF's G₀W₀ (density-fitted, by analytic continuation), and with no level moved. Each estimates a band of the photoelectron spectrum, without spin–orbit coupling, though beyond about 20 eV a real band often breaks up into satellites. Levels that DFT puts deeper than 40 eV only keep DFT's energies, and are marked so. A level's make-up is Löwdin's, in the free atoms' orbitals.", "dipole_and_polarisability": "ωB97M-V without its VV10 term, in PySCF, with all electrons in x2c-TZVPPall and diffuse functions. The polarisability is the electronic part alone, from the dipole in small static fields."}, "checks_against_measurements": ["On 13 measured peak cross sections of main-group molecules (etchants, CO2 and halides of Si, Ga, Ge and Sn), BEB on Hartree–Fock's levels is off by a mean of 1.54 Å² (20.6%), and it misses the limits that were set beforehand (20% in values, 50% in their differences, and 85% of those with the right sign). Its mean signed error is -9.8%, and its largest is 3.71 Å². Its differences between related molecules are 38% off, and 10 of the 11 that are clearly not zero have the right sign. On those 13, BEB on G₀W₀'s levels is off by 22.7%, and misses the limits too. On 7 more (alcohols, oxides of nitrogen and C2H2), which are too few to judge, the two are off by 12.5% and 20.6%, or 16.1% and 19.5% with a rough value for SiMe4.", "The rates, and the cross sections away from the peak, aren't checked.", "On 240 measured photoelectron bands up to 20 eV, of 50 small closed-shell molecules with no metal (matched in order), G₀W₀ is off by a mean of 0.24 eV (1.6%) and at most 1.0 eV, which passes the limit of 3% that was set beforehand. On 58 measured first bands of closed shells, many with heavy atoms, G₀W₀ is off by a mean of 0.15 eV (1.3%) and at most 0.5 eV, which passes the limit of 3% that was set beforehand. Radicals' aren't checked.", "On 16 measured polarisabilities (of hydrides, halides, three metallocenes and OsO4), ωB97M-V is off by a mean of 0.31 Å³ (3.6%), which passes the limit of 6% that was set beforehand, as do its trends. It had no case like this one, so this counts as unchecked."], "vertical_ionisation_energy_eV": {"ωB97M-V": 10.46, "PBE0-D3(BJ)": 10.17, "r²SCAN-D4": 9.98, "B2GP-PLYP-D3(BJ)": 10.51, "CCSD(T)": 10.62}, "Hartree–Fock_orbitals_[binding_eV,kinetic_eV,electrons]": [[11.6, 31.2, 2, "moved to the ionisation energy"], [12.2, 23.9, 2], [12.7, 23.1, 2], [13.2, 19.1, 2], [13.2, 25.3, 2], [13.6, 15.4, 2], [13.7, 19.3, 4], [14.0, 30.8, 2], [15.5, 21.9, 2], [16.4, 23.3, 2], [16.7, 25.7, 2], [17.9, 23.3, 2], [20.6, 24.5, 2], [20.7, 16.1, 2], [30.0, 15.4, 2], [30.5, 25.3, 2], [32.4, 38.6, 2], [210.1, 296.8, 2], [423.5, 601.8, 2]], "BEB_cross_section_Å²": {"12 eV": 0.187, "15 eV": 1.71, "20 eV": 5.77, "30 eV": 11.6, "50 eV": 16.2, "70 eV": 16.9, "100 eV": 16.2, "200 eV": 12.5, "500 eV": 7.16, "1000 eV": 4.29}, "its_peak": {"eV": 70, "Å²": 16.9}, "BEB_rate_coefficient_for_Maxwellian_electrons_m³_per_s": {"kT = 2 eV": {"value": 2.4e-16, "with_the_methods'_highest_and_lowest_ionisation_energies": [2.3e-16, 2.7e-16]}, "kT = 3 eV": {"value": 2.5e-15, "with_the_methods'_highest_and_lowest_ionisation_energies": [2.5e-15, 2.7e-15]}, "kT = 5 eV": {"value": 2e-14, "with_the_methods'_highest_and_lowest_ionisation_energies": [1.9e-14, 2e-14]}, "kT = 10 eV": {"value": 1.1e-13, "with_the_methods'_highest_and_lowest_ionisation_energies": [1.1e-13, 1.1e-13]}}, "on_G₀W₀'s_levels": {"G₀W₀_levels_[binding_eV,kinetic_eV,electrons,make-up]": [[10.9, 32.2, 2, "49% N 2p, 29% H 1s"], [11.5, 24.4, 2, "77% Cl 3p"], [12.0, 23.4, 2, "89% Cl 3p"], [12.4, 25.9, 2, "85% Cl 3p"], [12.6, 19.5, 2, "42% H 1s, 29% Si 3p"], [12.9, 19.7, 2, "50% Cl 3p, 22% H 1s"], [13.1, 15.4, 2, "51% H 1s, 35% Si 3p"], [13.1, 19.6, 2, "52% H 1s, 31% Si 3p"], [13.1, 31.0, 2, "39% Cl 3p, 30% N 2p"], [14.4, 21.9, 2, "30% N 2p, 21% Cl 3p"], [15.4, 24.7, 4, "36% Cl 3p"], [16.6, 24.9, 2, "40% Cl 3p"], [18.7, 23.5, 2, "32% N 2p, 27% Si 3s"], [19.0, 15.6, 2, "38% Si 3s, 28% N 2p"], [25.4, 15.6, 2, "77% Cl 3s, 21% B 2p"], [25.8, 29.4, 2, "47% Cl 3s, 24% N 2s"], [27.4, 34.9, 2, "35% N 2s, 27% Cl 3s"], [189.3, 296.3, 2, "99% B 1s", "DFT's"], [392.4, 601.3, 2, "100% N 1s", "DFT's"]], "BEB_cross_section_Å²": {"12 eV": 0.169, "15 eV": 2.31, "20 eV": 7.0, "30 eV": 13.4, "50 eV": 18.1, "70 eV": 18.7, "100 eV": 17.8, "200 eV": 13.6, "500 eV": 7.74, "1000 eV": 4.63}, "its_peak": {"eV": 68, "Å²": 18.7}, "BEB_rate_coefficient_for_Maxwellian_electrons_m³_per_s": {"kT = 2 eV": 3e-16, "kT = 3 eV": 3.1e-15, "kT = 5 eV": 2.4e-14, "kT = 10 eV": 1.3e-13}, "agreement": "Its first level, at 10.88 eV, is 4% above ωB97M-V's vertical ionisation energy. Its peak is 11% above that on Hartree–Fock's levels, and its rate at kT = 3 eV is 25% above theirs."}, "in_ωB97M-V": {"dipole_moment_D": 1.5, "mean_polarisability_Å³": 14.8}, "atoms_in_ωB97X-D3(BJ)_Å": "B 0.000 0.000 0.000; Cl 0.859 0.728 -1.361; Cl -1.757 -0.131 -0.123; Si -0.236 -1.167 2.457; N 0.686 -0.453 1.135; Si 2.440 -0.291 1.190; H -0.956 -2.372 1.990; H -1.195 -0.183 3.005; H 0.736 -1.546 3.505; H 3.062 -1.057 0.089; H 2.828 1.133 1.102; H 2.882 -0.845 2.489", "run_times": ["ωB97X-D3(BJ) relaxations of a neutral species, with its vibrations, and its single points in four functionals and with spin–orbit coupling, and its ions at that structure, its Hartree–Fock orbitals and its dipole in small fields, in PySCF (12 atoms): 448 s on 8 vCPUs (AMD EPYC).", "ωB97X-D3(BJ) single points of a neutral and its cation, with the neutral's Hartree–Fock orbitals and G0W0 levels, in PySCF (12 atoms): 82 s on 4 vCPUs (Intel Xeon)."]}